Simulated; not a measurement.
{"formula": "Nb2Se3", "space_group": "P3m1", "property": "relaxed structure and formation energy", "method": {"name": "r²SCAN+rVV10", "program": "dft", "known_error": "On layered crystals in our tests, it missed measured formation enthalpies by 0.08 eV per atom and volumes by 1.9% on average. Its competing phases and elements may have used any of our builds. Put on one zero, their energies agreed within 0.13 meV per atom in nine of ten, but about one magnetic run in fifty ended in another state."}, "notes": ["A learned potential took the relaxation's first steps, and DFT finished it. No distortion of lower symmetry was looked for, except any that an order of spins or orbitals brings, so the crystal may be unstable against one.", "The hull is built from a list of measured and predicted phases of these elements, in the same method. Most of those were relaxed by a learned potential and then loosely by DFT, which in a few left the potential's cell as it was.", "In our tests the cohesive energies of 22 transition metals missed by 0.4 eV per atom on average, and a compound carries its elements' errors in proportion.", "The states at the Fermi level are averaged over about 0.1 eV.", "A label such as Nb1 counts that element's sites, in the structure's order.", "The formation energy is relative to bcc Nb and trigonal Se."], "caution": "Some of these results are doubtful; see the notes after them.", "structure": {"cell": {"a": 3.438, "c": 9.92}, "sites": [["Nb", "1a", 0, 0, 0], ["Nb", "1a", 0, 0, 0.3509], ["Se", "1b", "1/3", "2/3", 0.1703], ["Se", "1b", "1/3", "2/3", 0.8311], ["Se", "1c", "2/3", "1/3", 0.5179]], "relaxed_in": "r²SCAN+rVV10", "before_relaxation": {"source": "a calculated one from the Alexandria database", "space_group": "P3m1", "cell": {"a": 3.445, "c": 10.358}, "sites": [["Nb", "1a", 0, 0, 0], ["Nb", "1a", 0, 0, 0.3399], ["Se", "1b", "1/3", "2/3", 0.1641], ["Se", "1b", "1/3", "2/3", 0.8357], ["Se", "1c", "2/3", "1/3", 0.5031]]}}, "values": {"formation_energy_eV_per_atom": -0.952, "energy_above_hull_meV_per_atom": 94, "cohesive_energy_eV_per_atom": 5.28, "band_gap_eV": 0.0, "states_at_fermi_level_per_eV_per_atom": 0.46, "unenhanced_sommerfeld_coefficient_mJ_per_K2_per_mol_of_atoms": 1.08, "density_g_per_cm3": 6.91, "volume_Å3_per_atom": 20.31, "magnetic_order": "ferromagnetic", "kind_of_order_is_decided_in_this_method": false, "net_moment_μB_per_formula_unit": 0.16, "dimensions_of_bonding": 2, "is_polar": true, "nearest_neighbours_Å": {"Nb–Se": 2.59}, "neighbours": {"Nb1": "6 Se (3 at 2.60 and 3 at 2.61 Å) and 7 Nb (6 at 3.44 and 1 at 3.48 Å) [NbSe₆ trigonal prism]", "Nb2": "6 Se (3 at 2.59 and 3 at 2.67 Å) and 7 Nb (6 at 3.44 and 1 at 3.48 Å) [NbSe₆ octahedron, angles 80 to 98°]", "Se1": "6 Nb (3 at 2.61 and 3 at 2.67 Å)", "Se2": "3 Nb at 2.60 Å", "Se3": "3 Nb at 2.59 Å"}, "lowest_mixture_of_other_formulas": [{"formula": "Nb5Se8", "space_group": "P6_3/mmc", "share_of_atoms": 0.65, "formation_energy_eV_per_atom": -1.054, "structure_is_by_analogy": true}, {"formula": "Nb3Se4", "space_group": "P6_3/m", "share_of_atoms": 0.35, "formation_energy_eV_per_atom": -1.03, "structure_is_from": "the Materials Project"}], "energy_above_that_mixture_meV_per_atom": 94}, "measured": ["Measured on Nb2Se3 (P21/m): Sommerfeld coefficient 1.99 mJ/(K² mol of atoms) (by relaxation calorimetry, on a flux-grown single crystal).", "Measured on Nb2Se3 (P21/m): band gap 0 eV (a metal, no gap).", "Measured on Nb2Se3 (Mo2S3 type, P21/m): density 7.012 g/cm³ (X-ray density, X-ray diffraction).", "Measured on Nb2Se3 (P21/m): volume 20.02 Å³/atom (diffraction)."], "notes_on_the_results": {"notes": ["Through its 6 Se, each Nb shares a face with 1 Nb, edges with 6 Nb, and corners with 6 Nb (Nb–Se–Nb 136°).", "The strongest bonds, judged by their lengths, form layers, and the shortest contact between those is Se–Se at 3.69 Å.", "Another structure of this formula, a measured one (COD 2107255) in space group P2_1/m, lies 65 meV per atom below the crystal. That structure has a formation energy of −1.016 eV per atom and 20.3 Å³ per atom, and is listed with 10 atoms in its primitive cell. On its own mesh of k-points, that structure's gap is zero in r²SCAN+rVV10.", "The magnetic order is undecided, since the lowest states are too close to rank with confidence. DFT often gives a metal weak moments that the real one lacks, so this one's may not be real."]}, "run_times": {"relaxation_and_ground_state": ["The learned potential PET-MAD, first guess at the structure, which DFT may not use (5 atoms): 17 s on 4 vCPUs (Intel Xeon).", "r²SCAN+rVV10 single point, 8 runs: from 7 s (5 atoms, 400 k-points, light settings) to 21 s (10 atoms, 200 k-points, spin-polarised, light settings) on 4 vCPUs (AMD EPYC), summing to 88 s.", "r²SCAN+rVV10 single point, 4 runs (10 atoms, spin-polarised, light settings): from 14 s (128 k-points) to 32 s (200 k-points) on 16 vCPUs (AMD EPYC), summing to 80 s.", "r²SCAN+rVV10 relaxation, 3 runs (5 atoms): from 12 s (980 k-points, 5 steps) to 25 s (980 k-points, spin-polarised, 5 steps) on 16 vCPUs (AMD EPYC), summing to 53 s.", "r²SCAN+rVV10 single point with band energies (5 atoms, 980 k-points, bands at 267 k-points, spin-polarised): 15 s on 16 vCPUs (AMD EPYC).", "Together these used 46 vCPU-minutes."]}}